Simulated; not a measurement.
{"formula": "Ag3SeF8", "space_group": "C222", "property": "lattice thermal conductivity", "of": {"temperature_K": 300}, "method": {"name": "harmonic phonons by finite displacements in r²SCAN", "program": "Our DFT code for the forces and phonopy 4.13 for the interpolation, with our own scripts for the force constants and sums", "known_error": "In our tests of r²SCAN, 11 of 136 crystals with a measured structure had an imaginary mode, and in 7 crystals whose lowest mode was at 20i to 73i cm⁻¹, VASP's lay within 9 cm⁻¹ of it."}, "notes": ["The electrons are smeared by 0.15 eV, which weakens any anomaly that comes from the Fermi surface.", "The k-points can move a metal's low modes far: in our tests a denser mesh raised one by half in one metal, and made a large imaginary one real in another.", "The spectrum is that of this magnetic state, and weak moments that the real metal lacks could hide an instability.", "Wavevectors q are in the reciprocal axes of the conventional cell.", "The remaining notes are on the crystal's structure and ground state.", "Without a U, r²SCAN can turn an insulating oxide or halide with moments into a metal.", "r²SCAN can give a metal moments that are too large, or that the real one lacks, and can choose the wrong order."], "caution": "Some of these results are doubtful; see the notes after them.", "structure": {"cell": {"a": 5.577, "b": 10.938, "c": 6.91}, "sites": [["Ag", "2a", 0, 0, 0], ["Ag", "4k", 0.25, 0.25, 0.7607], ["Se", "2d", 0, 0, 0.5], ["F", "4g", 0, 0.1954, 0], ["F", "4h", 0, 0.1817, 0.5], ["F", "8l", 0.2373, 0.0118, 0.7028]], "relaxed_in": "r²SCAN", "starting_structure": "a calculated one from the Alexandria database"}, "values": {"conductivity_W_per_m_K": null}, "ground_state": {"method": "r²SCAN", "program": "our DFT code", "energy_above_hull_meV_per_atom": 112, "magnetic_order": "antiferromagnetic", "kind_of_order_is_decided_in_this_method": false}, "notes_on_the_results": {"notes": ["No conductivity was calculated, since the Boltzmann equation needs every phonon to be real.", "The imaginary modes weren't calculated again with more k-points, although too few can make one where the bands are steep.", "There are imaginary modes at 6 of the 6 wavevectors that were calculated. The lowest calculated mode is 166i cm⁻¹ at q = (0, 0, 1/2). It has 99% of its kinetic energy on F, and moves the atoms mostly along c. F moves furthest. So in r²SCAN the crystal would distort at 0 K, but that functional can invent such a mode in a magnetic metal. In our test it gave a stable ferromagnet (hcp Co) a mode of about 250i cm⁻¹ in two codes, where PBEsol has a real one at 266 cm⁻¹.", "The remaining notes are on the crystal's structure and ground state.", "The magnetic order is undecided, since the lowest states are too close to rank with confidence.", "The ground state's Fermi level lies about 0.2 eV below a gap of about 2.8 eV, with 2 holes between them for every 24 atoms."]}, "run_times": {"this_property": ["Our DFT code, r²SCAN single point, 92 runs (spin-polarised): from 68 s (24 atoms, 192 k-points) to 9.9 min (48 atoms, 96 k-points) on 16 vCPUs (Intel Xeon), summing to 6.5 h.", "phonopy, phonon spectrum and thermal properties from given force constants (12 atoms): 3 s on 4 vCPUs (Intel Xeon).", "phonopy, phonon density of states from given force constants (12 atoms): 2 s on 4 vCPUs (Intel Xeon).", "Together these used 104 vCPU-hours."]}}